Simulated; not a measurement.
{"formula": "Cu3VTe3S", "space_group": "R3m", "property": "point defect", "of": {"defect": "S on Te's site"}, "method": {"name": "DD-RSH-CAM supercell at one k-point, with the atoms held where r²SCAN left them after a search in PBEsol, and corrected for its size", "program": "VASP 6.6.1, with our DFT code for the band gap and the permittivities, and pydefect 0.10.1 for the correction"}, "notes": ["Charges from +2 to −2 were calculated, in a supercell of 48 atoms whose images lie 9.9 Å apart. There, at one mean-value k-point, away from Γ, VASP relaxed 15 defect structures with PBEsol, and then, with r²SCAN, the best at each charge that the defect held. A relaxation stops, often at its first step in the second functional, once it is predicted to gain under 4 meV more in the first or 8 meV in the second, and that gain is counted. One that runs out of steps may have up to 50 meV left. The size correction (after Kumagai and Oba) uses a static permittivity of 9.6 to 10.3 by axis.", "An electron that might trap itself beside it wasn't sought. Only the nearest neighbours are listed, so longer bonds may be left out.", "The remaining notes are on the crystal's structure and ground state.", "r²SCAN puts Cu's and Ag's filled d levels too high, so such a compound's gap is typically 0.6 to 1.1 eV too narrow, and can close."], "caution": "Some of these results are doubtful; see the notes after them.", "values": {"host_band_gap_eV": 1.12, "stable_charges": [0], "transition_levels": []}, "structure": {"cell": {"a": 8.055, "c": 10.308}, "sites": [["Cu", "9b", 0.1599, 0.8401, 0], ["V", "3a", 0, 0, 0.1677], ["Te", "9b", 0.1727, 0.8273, 0.2496], ["S", "3a", 0, 0, 0.9538]], "relaxed_in": "r²SCAN", "starting_structure": "a calculated one, made by putting other elements into a structure from the Materials Project or the Crystallography Open Database and relaxing it with the learned potential PET-OMat"}, "ground_state": {"method": "r²SCAN", "program": "our DFT code", "energy_above_hull_meV_per_atom": 3, "magnetic_order": "none"}, "notes_on_the_results": {"notes": ["VASP then ran DD-RSH-CAM on one of the defect's structures and on the perfect cell, with the atoms held. Those are the states that were stable in r²SCAN or might become so, and the hybrid hasn't tested any other charge. The valence-band top is the perfect cell's highest level, moved by r²SCAN's step from its k-point to the true top, and the gap of 1.1 eV is DD-RSH-CAM's by our DFT code. These values leave out spin–orbit coupling, which narrows the ground state's gap by 0.04 eV. DD-RSH-CAM's share of exact exchange falls from 100% at short range to 11% at long range, which is the inverse of the crystal's electronic permittivity, and is half way between at 0.4 Å. Where a band edge is made of d levels whose shell isn't full, DD-RSH-CAM's gap can be far too wide: by 1 to 3 eV in the monoxides from MnO to NiO (Liu et al., 2020, J. Phys.: Condens. Matter 32, 015502). In our tests it is 0.7 eV too wide in TiO₂, whose shell is empty, and in LiCoO₂, whose cobalt has no moment, it is 6.5 eV where HSE06 gives 4.2. In our tests DD-RSH-CAM gives Cu₂O its measured gap, but makes those of CuCl, CuBr and CuI 0.5 to 0.8 eV too wide.", "The defect is neutral at every Fermi level, with no level found in the gap. No positive state was found to be stable in the gap. No negative state was found to be stable in the gap.", "Counting from the valence-band top, the study from r²SCAN's energies, in HSE06's gap of 1.0 eV, has no level in the gap.", "At a charge of 0, it has 1 V at 2.21 Å and 3 Cu at 2.32 Å, where Te had 1 V at 2.55 Å and 3 Cu at 2.57 Å, and lies 0.3 Å off the site.", "At a charge of 0, DD-RSH-CAM leaves a force of 0.8 eV/Å, net of any in the perfect cell, on an atom, so that state might gain up to some tenths of an eV by relaxing."], "on_the_method": {"known_error": "This sort of defect wasn't checked systematically, but donors' levels deeper than 0.1 eV were 0.4 eV from measured ones on average, and anion vacancies' 0.2 eV."}}, "run_times": {"this_property": ["Our DFT code, r²SCAN DFPT permittivity and Born charges with their ground state (8 atoms, 112 k-points, 250-point k-mesh for the density and further k-points of its own for the field's response): 33 s on 16 vCPUs (AMD EPYC).", "Our DFT code, RPA@r²SCAN dielectric matrix at one q-point with its ground state (8 atoms, 4 k-points, 805 empty bands, 150 eV screening cutoff): 15 s on 16 vCPUs (Intel Xeon).", "Our DFT code, DD-RSH-CAM single point (8 atoms, 108 k-points): 1.7 min on 16 vCPUs (Intel Xeon).", "Our DFT code, DD-RSH-CAM's screened stand-in single point with band energies (8 atoms, 108 k-points, bands at 5 k-points): 2.1 min on 16 vCPUs (Intel Xeon).", "Our DFT code, HSE06 single point with band energies (8 atoms, 108 k-points, bands at 5 k-points): 1.9 min on 16 vCPUs (Intel Xeon).", "Our DFT code, HSE06 single point (8 atoms, 108 k-points): 52 s on 16 vCPUs (Intel Xeon).", "Our DFT code, r²SCAN single point with band energies (8 atoms, 108 k-points, bands at 4 k-points): 13 s on 4 vCPUs (Intel Xeon).", "Our DFT code, r²SCAN DFPT Γ-point phonons, permittivity and Born charges with their ground state (8 atoms, 112 k-points, 250-point k-mesh for the density and further k-points of its own for the field's response): 66 s on 16 vCPUs (AMD EPYC).", "pydefect, finite-size charge corrections, 12 runs: 2 to 4 s each on 4 vCPUs, summing to 37 s.", "Its runs, timed or not, include those on the perfect crystal, and the semilocal search for the defect's structures."]}}